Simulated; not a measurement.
{"formula": "HfAg", "space_group": "P4/nmm", "property": "electron–phonon coupling and superconductivity", "method": {"name": "Harmonic phonons and their coupling to the electrons by linear response in PBEsol, with spin–orbit coupling, and then the isotropic Eliashberg equations, with an assumed μ* of 0.13, the conventional value (arXiv:cond-mat/9604124), which we take at the phonons' root mean square energy", "program": "dft", "known_error": "In our tests on 11 heavy superconductors it gave 0.4 to 3.4 times the measured transition temperatures, and typically 0.8 times."}, "notes": ["The mesh of phonons stands for a supercell 12 Å wide. The electrons' smearing of 0.4 eV, with which the phonons were calculated, can hide a weak charge-density wave. For the sums over the Fermi surface, the phonons and their coupling were interpolated onto a much denser mesh.", "A transition temperature of zero means that none was found down to 0.1 K.", "It's in PBEsol since we don't run r²SCAN's linear response with spin–orbit coupling."], "caution": "Some of these results are doubtful; see the notes after them.", "values": {"electron_phonon_coupling_lambda": 0.25, "lambda_by_the_element_that_moves": {"Hf": 0.14, "Ag": 0.12}, "three_lowest_branches_share_of_lambda_percent": 46, "most_strongly_coupled_share_of_the_zone_that_gives_half_of_lambda_percent": 43, "superconducting_temperature_K": 0.0, "superconducting_temperature_at_other_mu_star_K": {"0.10": 0, "0.16": 0}, "superconducting_temperature_anisotropic_K": 0.0, "sommerfeld_coefficient_with_phonon_enhancement_mJ_per_K2_per_mol_of_formula_units": 3.2, "states_of_both_spins_at_fermi_level_per_eV_per_atom": 0.54, "plasma_energy_eV": 4.5, "root_mean_square_fermi_speed_1e6_m_per_s": 0.52, "coupling_weighted_logarithmic_mean_phonon_energy_meV": 12, "coupling_weighted_root_mean_square_phonon_energy_meV": 14, "lambda_times_mean_square_phonon_energy_meV2": 47, "phonon_energy_below_which_half_of_lambda_lies_meV": 12, "highest_phonon_energy_meV": 21}, "structure": {"origin_choice": 2, "cell": {"a": 3.423, "c": 6.592}, "sites": [["Hf", "2c", 0.25, 0.25, 0.1415], ["Ag", "2c", 0.25, 0.25, 0.6145]], "relaxed_in": "r²SCAN", "starting_structure": "a calculated one from the Materials Project"}, "ground_state": {"method": "r²SCAN", "program": "dft", "energy_above_hull_meV_per_atom": 0, "magnetic_order": "none"}, "notes_on_the_results": {"notes": ["The values aren't for the structure given, but for the one to which it relaxes again in PBEsol without spin–orbit coupling, where its volume is 2.5% smaller.", "With an eighth of the points on the mesh for the Fermi surface, λ comes out within 1%. The full mesh's density of states is within 3% of the converged one. The phonons' own mesh wasn't refined. At q = (0, 0, 0.5), q = (0.5, 0, 0), q = (0.5, 0, 0.5) and q = (0.5, 0.5, 0) in the reciprocal axes of the cell that is given, where a distortion would double the primitive cell, the phonons are merely interpolated, so an instability there could be missed."]}, "run_times": {"this_property": ["PBEsol single point (4 atoms, 128 k-points): 4 s on 4 vCPUs (AMD EPYC).", "PBEsol relaxation, 2 runs (4 atoms): 11 s (486 k-points, 6 steps) and 22 s (2,744 k-points, 5 steps) on 4 vCPUs (Intel Xeon 6975P-C).", "PBEsol+SOC DFPT electron–phonon coupling with its ground state, Boltzmann resistivity and Eliashberg equations (4 atoms, 486 k-points, 18-point q-mesh, 9,216-point fine k- and q-mesh): 52 min on 60 vCPUs (AMD EPYC).", "Together these used 52 vCPU-hours."]}}